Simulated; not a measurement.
{"formula": "Pb9O4Br10", "space_group": "P4/n", "property": "refractive index and optical absorption", "method": {"name": "r²SCAN+rVV10 by independent particles, moved to HSE06's gap, without excitons, local fields, phonons or spin–orbit coupling", "program": "dft", "known_error": "In our tests on 54 crystals with direct gaps over 1.2 eV, it missed the refractive index measured below the gap by 3% on average, while Abbe numbers were about a quarter too high, and absorption near the edge was often only half the measured."}, "notes": ["If p, d or f levels of Pb form a band edge, spin–orbit coupling mixes them, which can brighten a weak or forbidden transition, though not one that parity forbids.", "The onsets share the error of HSE06's gap. In our tests on ten halides of Tl or Pb, HSE06 without spin–orbit coupling missed the measured gap by 0.3 eV on average, either way.", "In our tests on five halides of Tl or Pb, HSE06's gap with the coupling was 0.4 to 1.0 eV narrower than the measured one.", "The remaining notes are on the crystal's structure and ground state.", "The gap in r²SCAN+rVV10 is typically 20 to 30% too narrow, by our tests.", "With spin–orbit coupling a gap in r²SCAN+rVV10 is usually too narrow, so it needn't be nearer the real one than the gap without."], "caution": "Some of these results are doubtful; see the notes after them.", "values": {"refractive_index_at_long_wavelengths": 2.3, "electronic_permittivity": 5.31, "refractive_index_at_589_nm": 2.42, "refractive_index_at_589_nm_by_polarisation": {"across c": 2.45, "along c": 2.37}, "birefringence_at_long_wavelengths": 0.055, "birefringence_at_589_nm": 0.072, "abbe_number": 15, "onset_of_direct_absorption_at_1_per_μm_eV": 3.84, "onset_above_band_gap_eV": 0.22, "onset_of_direct_absorption_at_10_per_μm_eV": 4.09, "direct_absorption_at_589_nm_per_μm": 0, "efficiency_of_an_ideal_solar_cell_0.5_μm_thick_by_direct_absorption_percent": 0.3}, "structure": {"origin_choice": 2, "cell": {"a": 12.263, "c": 8.308}, "sites": [["Pb", "2c", 0.25, 0.25, 0.2173], ["Pb", "8g", 0.0081, 0.6778, 0.1881], ["Pb", "8g", 0.1093, 0.6977, 0.6462], ["O", "8g", 0.1403, 0.7063, 0.3739], ["Br", "2a", 0.25, 0.75, 0], ["Br", "2c", 0.25, 0.25, 0.8821], ["Br", "8g", 0.0421, 0.1228, 0.1253], ["Br", "8g", 0.0657, 0.1283, 0.5806]], "relaxed_in": "r²SCAN+rVV10", "starting_structure": "a calculated one from the Materials Project"}, "ground_state": {"method": "r²SCAN+rVV10", "program": "dft", "energy_above_hull_meV_per_atom": 0, "magnetic_order": "none"}, "notes_on_the_results": {"notes": ["Every transition is moved up by 0.54 eV, which makes the least direct gap 3.71 eV, as in HSE06. The band gap in HSE06 is 3.63 eV, and without phonons nothing is absorbed between the two.", "The transition across r²SCAN+rVV10's least direct gap, at M, is weak: its Kane energy 2|p|²/m is 0.16 eV, as a mean over polarisations (0.24 across c and 0.00 along c). Several states lie at each end, and the Kane energy is summed over those at one end. The first transition at that point whose mean Kane energy is 1 eV or more lies 0.43 eV higher.", "The polarisations' onsets lie close together: their spread, from where one reaches 1 per μm to where all do, is 0.02 eV.", "Up to 11 eV, the mean ε₂, smoothed by 0.1 eV, has a peak of 9.6 at 5.5 eV.", "Spin–orbit coupling, which is left out, narrows the least direct gap by 0.59 eV, and may move the onsets by as much. A solar cell's efficiency could be far from this one.", "The remaining notes are on the crystal's structure and ground state.", "The ground state's band edges weren't searched for again with spin–orbit coupling, so its gap with that may be too wide."]}, "run_times": {"this_property": ["HSE06 single point with band energies (46 atoms, 4 k-points, bands at 4 k-points): 41 s on 32 vCPUs (AMD EPYC).", "r²SCAN+rVV10 single point with independent-particle optics (46 atoms, 16 k-points, 442 bands, k·p interpolation between the k-points): 1.8 min on 16 vCPUs (AMD EPYC).", "r²SCAN+rVV10 single point with independent-particle optics (46 atoms, 16 k-points, 1 k-point for the optics, 95 empty bands): 54 s on 16 vCPUs (AMD EPYC).", "Together these used 65 vCPU-minutes."]}}